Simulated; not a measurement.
{"formula": "TlCd3(CO3)4", "space_group": "R32", "property": "band gap", "method": {"name": "HSE06, without phonons or spin–orbit coupling, but for the values that name the coupling", "program": "dft", "known_error": "We have no test on such magnets, and in our tests on 44 magnetic insulators of 3d metals HSE06 missed the measured gap by 0.7 eV on average."}, "notes": ["Whether the gap is direct is judged in the zone of the magnetic cell, which is twice as large as the crystal's primitive cell and folds its bands.", "That is with the moments along c, and is only an estimate, since a magnet's band edges may be other states in the two methods.", "The remaining notes are on the crystal's structure and ground state.", "r²SCAN can choose the wrong magnetic order, or give one to a crystal that really has none."], "caution": "The crystal's structure or ground state is in some doubt; see the notes after the results.", "values": {"band_gap_eV": 1.12, "gap_type": "indirect", "least_direct_gap_eV": 1.22, "band_gap_with_spin_orbit_eV": 1.12, "sizes_of_the_largest_moments_within_atomic_spheres_μB": {"Tl": 0.26}}, "structure": {"cell": {"a": 10.08, "c": 8.42}, "sites": [["Tl", "3a", 0, 0, 0], ["Cd", "9d", 0.5289, 0, 0], ["C", "3b", 0, 0, 0.5], ["C", "9e", 0.4692, 0, 0.5], ["O", "9e", 0.596, 0, 0.5], ["O", "9e", 0.8724, 0, 0.5], ["O", "18f", 0.0081, 0.206, 0.8244]], "relaxed_in": "r²SCAN", "starting_structure": "a calculated one from the Alexandria database"}, "ground_state": {"method": "r²SCAN", "program": "dft", "energy_above_hull_meV_per_atom": 47, "band_gap_eV": 0.38, "band_gap_with_spin_orbit_eV": 0.38, "magnetic_order": "antiferromagnetic"}, "notes_on_the_results": {"notes": ["Spin–orbit coupling doesn't change the gap in r²SCAN on this structure, and so is taken not to change HSE06's.", "The coupling changes the ground state's gap by at most a third, and on average narrows its direct gaps by under a third of the least one, so the bands are taken not to be inverted by it.", "The remaining notes are on the crystal's structure and ground state.", "The ground state's band edges weren't searched for again with spin–orbit coupling, so its gap with that may be too wide.", "By the formula's charges, its Tl has a partly filled s shell, so in the real crystal those ions may split into two valences, and have no moments. In our tests the lowest forms of BaBiO₃, SrBiO₃ and BiO₂ had two Bi sites and no moments."]}, "run_times": {"this_property": ["HSE06 single point with band energies (40 atoms, 3×3×3 k-mesh, bands at 6 k-points, spin-polarised): 1.7 min on 32 vCPUs (AMD EPYC)."]}}